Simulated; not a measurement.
{"material": "amorphous Ge₂₆Se₅₂S₂₂", "nominal_atomic_percent": {"Ge": 26.0, "S": 22.0, "Se": 52.0}, "how_its_cells_were_made": "A learned potential (a NEP) cooled 6 melts of about 100 atoms (starting temperature 1200 K) at 0.7 K/ps, under 0.3 GPa, and another, PET-MAD, annealed them. VASP, in r²SCAN+rVV10 without spin, then relaxed each glass's atoms and volume at 0 K. The melts were cooled under a load, which was chosen to bring six trial glasses near their measured densities. So fast a quench leaves more disorder than a real glass has, and the composition may really crystallise or unmix.", "cell": "Number 5 of 6. One cell's values scatter about the glass's.", "atoms_in_the_cell": {"Ge": 26, "S": 22, "Se": 52}, "structure": {"method": "A learned potential's quench, last relaxed in r²SCAN+rVV10 by our DFT code.", "cubic_cell_side_angstrom": 14.458, "positions_angstrom": {"Ge": [[6.84, 10.44, 8.13], [6.77, 5.06, 10.75], [11.75, 2.68, 6.7], [8.29, 1.66, 6.19], [12.94, 8.88, 3.16], [2.46, 14.07, 6.31], [12.92, 8.61, 6.15], [13.81, 7.41, 8.76], [9.72, 11.49, 10.0], [0.38, 8.08, 0.61], [6.96, 13.53, 14.12], [14.26, 1.07, 6.45], [6.11, 4.44, 5.36], [6.44, 7.64, 9.02], [3.64, 2.53, 4.38], [4.67, 11.51, 1.27], [2.14, 5.07, 0.29], [7.36, 7.5, 0.44], [7.59, 2.55, 13.08], [9.62, 4.55, 0.67], [8.5, 6.46, 3.32], [2.24, 12.37, 9.33], [8.99, 12.86, 6.87], [12.94, 4.32, 9.54], [3.86, 8.01, 0.65], [10.44, 12.2, 13.23]], "S": [[0.58, 9.22, 2.51], [8.12, 3.46, 9.95], [5.98, 12.61, 2.7], [1.87, 12.32, 13.69], [12.76, 7.09, 4.5], [10.43, 11.5, 7.88], [12.97, 14.44, 14.14], [11.62, 8.53, 1.38], [12.34, 0.65, 7.49], [7.96, 8.57, 7.63], [3.49, 6.12, 1.73], [10.23, 5.19, 2.7], [13.4, 11.33, 9.82], [11.11, 4.08, 8.28], [6.69, 6.17, 2.09], [2.13, 8.57, 13.78], [5.61, 3.23, 3.53], [10.37, 13.25, 11.25], [3.18, 12.19, 7.29], [0.55, 13.88, 5.15], [0.08, 5.32, 8.37], [2.51, 5.42, 12.55]], "Se": [[2.4, 2.73, 0.67], [4.31, 9.47, 2.43], [9.46, 3.1, 11.69], [6.49, 2.88, 7.11], [13.79, 7.52, 11.13], [4.81, 9.34, 8.67], [10.69, 9.53, 10.9], [2.48, 3.29, 11.97], [4.16, 5.75, 5.65], [9.79, 13.4, 4.71], [9.12, 6.42, 13.73], [5.87, 0.04, 1.54], [14.46, 13.21, 9.24], [2.16, 10.2, 10.35], [8.12, 2.71, 0.92], [3.0, 3.8, 6.33], [13.64, 2.18, 10.31], [12.11, 5.86, 11.17], [8.02, 5.82, 5.52], [12.45, 10.52, 4.83], [11.6, 7.87, 7.97], [0.21, 2.71, 12.34], [9.11, 8.77, 3.36], [8.83, 0.41, 8.13], [5.26, 5.57, 8.99], [5.84, 11.47, 13.64], [14.39, 5.77, 0.82], [10.07, 2.75, 5.09], [12.67, 12.27, 14.16], [6.82, 11.99, 6.38], [2.06, 14.12, 12.42], [1.73, 1.26, 7.87], [9.19, 13.33, 0.44], [12.08, 0.66, 1.66], [7.81, 0.17, 4.38], [13.72, 3.13, 5.45], [6.62, 0.52, 12.29], [9.67, 9.95, 13.0], [3.62, 13.77, 10.68], [7.77, 7.21, 10.94], [7.38, 11.52, 10.17], [5.54, 7.88, 13.43], [0.57, 8.78, 7.26], [12.74, 2.86, 1.51], [12.88, 8.97, 14.05], [1.77, 2.93, 2.96], [2.64, 12.76, 1.24], [5.87, 4.16, 12.74], [11.6, 3.76, 14.08], [0.16, 10.75, 11.53], [4.23, 0.29, 4.93], [8.01, 9.59, 1.42]]}}, "density": {"method": "The volume that VASP's r²SCAN+rVV10 gave after the learned potential's quench.", "known_error": "It was about 4% under the measured density in 32 chalcogenide glasses and films.", "g_per_cm3": 3.68}, "thermal_conductivity": {"method": "Calculated by the harmonic theory of Allen and Feldman, in r²SCAN+rVV10 without spin, by our plane-wave PAW DFT code. That relaxed the cell's atoms again at its volume, to 0.003 eV/Å, and found its force constants by perturbation theory, at 300 eV and Γ. They were interpolated to 4×4×4 wavevectors, with the long-ranged forces of the Born charges. A mode's diffusivity sums its couplings to the others by the heat flux, and we gave that sum's delta function a Gaussian's standard deviation of 0.47 meV, which is four spacings of the lower half of the modes. The modes have Bose–Einstein statistics, and the structure is frozen at every temperature. Anharmonicity, the long free paths of sound waves, any electrons' heat and a film's interfaces are left out.", "known_error": "It usually reads low, and it failed its check on changes. For about 35 chalcogenide glasses and films at room temperature, it gave a median of about 0.75 of the measured value, and 0.6 to 1.15 for eight in ten. Most bulk selenides read about 0.7, as did Ge₂Sb₂Te₅, the best-measured film, while one laboratory's films and two Te-rich glasses mostly read high. It followed the changes among bulk Ge–Ga–Se glasses, but among like tellurides it did worse than assuming none. Other temperatures are unchecked, and many such glasses soften or crystallise below 600 K.", "at_300_k_w_per_m_k": 0.136, "along_x_y_and_z_at_300_k_w_per_m_k": [0.131, 0.152, 0.125], "by_temperature_w_per_m_k": {"100 K": 0.121, "150 K": 0.129, "200 K": 0.133, "250 K": 0.135, "300 K": 0.136, "400 K": 0.137, "500 K": 0.138, "600 K": 0.138}}, "dielectric_response": {"method": "Perturbation theory in r²SCAN+rVV10 by our DFT code, on one shifted k-point, with the ions' part from the harmonic modes at Γ. One soft mode can dominate that part in a cell.", "known_error": "These weren't checked against measurements, and defect levels in a quenched cell's gap can inflate them. In 99 chalcogenide cells the electronic constant was a median 6% above that of a method in VASP, and the static one 9%.", "electronic_dielectric_constant": 5.41, "static_dielectric_constant": 6.92, "mean_born_charges_e": {"Ge": 2.35, "S": -1.09, "Se": -0.71}}, "run_times": ["r²SCAN+rVV10 relaxation, perturbation theory with a field and Allen–Feldman sums in our DFT code (100 atoms): 1,192 s on 16 vCPUs (AMD EPYC)."]}